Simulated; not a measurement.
{"what_changes": "both electrodes", "about": "These values are gathered from the members' own records, and the series may have further members that aren't given here. A pair of members is compared in the methods that have both. The methods disagree on it if two put it in opposite orders, each by more than any stated margin, and it's otherwise too close to tell if one is within that margin. Signs are counted likewise. A percentage is null where the mean size is within the margin. Agreement between methods doesn't show that they're right.", "quantities": [{"quantity": "the electron barrier at the top electrode, with the polarisation pointing towards it, with HSE06's band edges, in eV", "methods_and_checks": ["Each is a shorted, periodic stack at 0 K, relaxed in r²SCAN+rVV10 in VASP from one domain, with interfaces that the learned potential PET-MAD proposed. The other methods are single points on that structure. The electrodes are strained onto the film, by amounts and in cells that can differ between members. An alloy is one ordered arrangement. A stack with an electrode of pure Fe, Co or Ni has collinear spin, and any other has no spin, even if it's magnetic. A barrier is the distance from the Fermi level to the film's band edge, extrapolated to its outermost cations along the straight line of the electrostatic potential at its middle's atoms, whose slope is the field. In a polar (001) fluorite that line is fitted with a tail from each face, which falls to 31% a plane, so its field is the one that the middle would have without the faces' distortions. The values with HSE06's edges are r²SCAN+rVV10's, moved by HSE06's shift of the edge in the film's bulk, so for one bulk their changes are r²SCAN+rVV10's own. These ideal interfaces miss our marks against measured ones, which are rough, oxidised and full of defects. Our 52 barriers with HSE06's edges are a mean of 0.6 eV (28%) off, counting three that we couldn't calculate as wholly wrong, and their changes between electrodes 0.47 eV (94%), with 71% of signs right. In GaN the Fermi level always came out too near the valence band, by up to 1.2 eV. In our own tests, HSE06 in the whole stack differed from its edges alone by a mean of 0.15 eV, and by up to 0.7 (25%). An electrode twice as thick moved two stacks' barriers by up to 0.07 eV (3%), and Quantum ESPRESSO matched VASP's PBEsol barriers to a mean of 0.01 eV (under 1%). Faces of nearly the same energy can have very different barriers, and the search can miss a lower one. Between HfO₂, Hf₀.₅Zr₀.₅O₂ and ZrO₂ on one electrode, beyond the usual shift between those films, 30% of the barriers differed by over 0.25 eV (14% of their mean), and the worst by 2.5 eV, which can reverse the change on switching. So such a difference may come from the face that was found, and not from the film or electrode."], "members": [{"member": "Pt(111)", "note": "Its cell has 45 Å², with an electrode strained by up to 3%. The film is reconstructed at both faces, which can move a barrier by several tenths of an eV. It has doubts on a distorted electrode and the k-mesh.", "HSE06's edges on r²SCAN+rVV10's line-up": 3.32}, {"member": "Ru(0001)", "note": "Its cell has 45 Å², with an electrode strained by up to 3%. The film is reconstructed at the face that the polarisation points away from, which can move a barrier by several tenths of an eV.", "HSE06's edges on r²SCAN+rVV10's line-up": 2.23}]}, {"quantity": "the electron barrier at the top electrode, with the polarisation pointing towards it, in eV", "methods_and_checks": ["Each is a shorted, periodic stack at 0 K, relaxed in r²SCAN+rVV10 in VASP from one domain, with interfaces that the learned potential PET-MAD proposed. The other methods are single points on that structure. The electrodes are strained onto the film, by amounts and in cells that can differ between members. An alloy is one ordered arrangement. A stack with an electrode of pure Fe, Co or Ni has collinear spin, and any other has no spin, even if it's magnetic. A barrier is the distance from the Fermi level to the film's band edge, extrapolated to its outermost cations along the straight line of the electrostatic potential at its middle's atoms, whose slope is the field. In a polar (001) fluorite that line is fitted with a tail from each face, which falls to 31% a plane, so its field is the one that the middle would have without the faces' distortions. These ideal interfaces miss our marks against measured ones, which are rough, oxidised and full of defects. Our 52 barriers with HSE06's edges are a mean of 0.6 eV (28%) off, counting three that we couldn't calculate as wholly wrong, and their changes between electrodes 0.47 eV (94%), with 71% of signs right. In GaN the Fermi level always came out too near the valence band, by up to 1.2 eV. In our own tests, HSE06 in the whole stack differed from its edges alone by a mean of 0.15 eV, and by up to 0.7 (25%). An electrode twice as thick moved two stacks' barriers by up to 0.07 eV (3%), and Quantum ESPRESSO matched VASP's PBEsol barriers to a mean of 0.01 eV (under 1%). Faces of nearly the same energy can have very different barriers, and the search can miss a lower one. Between HfO₂, Hf₀.₅Zr₀.₅O₂ and ZrO₂ on one electrode, beyond the usual shift between those films, 30% of the barriers differed by over 0.25 eV (14% of their mean), and the worst by 2.5 eV, which can reverse the change on switching. So such a difference may come from the face that was found, and not from the film or electrode."], "members": [{"member": "Pt(111)", "note": "Its cell has 45 Å², with an electrode strained by up to 3%. The film is reconstructed at both faces, which can move a barrier by several tenths of an eV. It has doubts on a distorted electrode and the k-mesh.", "r²SCAN+rVV10": 2.9, "PBEsol": 2.56, "LDA": 2.49, "RPBE": 2.64, "TASK": 3.43}, {"member": "Ru(0001)", "note": "Its cell has 45 Å², with an electrode strained by up to 3%. The film is reconstructed at the face that the polarisation points away from, which can move a barrier by several tenths of an eV.", "r²SCAN+rVV10": 1.81, "PBEsol": 1.57, "LDA": 1.49, "RPBE": 1.64, "TASK": 2.16}], "agreement": {"margin": 0.05, "all methods": {"on_each_member's_sign": {"agree": 2, "disagree": 0}, "on_each_pair's_order": {"agree": 1, "disagree": 0}}, "PBEsol against r²SCAN+rVV10": {"on_each_member's_sign": {"agree": 2, "disagree": 0}, "on_each_pair's_order": {"agree": 1, "disagree": 0}, "mean_difference": -0.29, "mean_absolute_difference_as_percent_of_the_mean_size": 12.3, "mean_absolute_difference_in_changes_between_members_as_percent_of_their_mean_size": 9.2}, "LDA against r²SCAN+rVV10": {"on_each_member's_sign": {"agree": 2, "disagree": 0}, "on_each_pair's_order": {"agree": 1, "disagree": 0}, "mean_difference": -0.365, "mean_absolute_difference_as_percent_of_the_mean_size": 15.5, "mean_absolute_difference_in_changes_between_members_as_percent_of_their_mean_size": 8.3}, "RPBE against r²SCAN+rVV10": {"on_each_member's_sign": {"agree": 2, "disagree": 0}, "on_each_pair's_order": {"agree": 1, "disagree": 0}, "mean_difference": -0.215, "mean_absolute_difference_as_percent_of_the_mean_size": 9.1, "mean_absolute_difference_in_changes_between_members_as_percent_of_their_mean_size": 8.3}, "TASK against r²SCAN+rVV10": {"on_each_member's_sign": {"agree": 2, "disagree": 0}, "on_each_pair's_order": {"agree": 1, "disagree": 0}, "mean_difference": 0.44, "mean_absolute_difference_as_percent_of_the_mean_size": 18.7, "mean_absolute_difference_in_changes_between_members_as_percent_of_their_mean_size": 16.5}}}, {"quantity": "the electron barrier at the top electrode, with the polarisation pointing away from it, with HSE06's band edges, in eV", "methods_and_checks": ["Each is a shorted, periodic stack at 0 K, relaxed in r²SCAN+rVV10 in VASP from one domain, with interfaces that the learned potential PET-MAD proposed. The other methods are single points on that structure. The electrodes are strained onto the film, by amounts and in cells that can differ between members. An alloy is one ordered arrangement. A stack with an electrode of pure Fe, Co or Ni has collinear spin, and any other has no spin, even if it's magnetic. A barrier is the distance from the Fermi level to the film's band edge, extrapolated to its outermost cations along the straight line of the electrostatic potential at its middle's atoms, whose slope is the field. In a polar (001) fluorite that line is fitted with a tail from each face, which falls to 31% a plane, so its field is the one that the middle would have without the faces' distortions. The values with HSE06's edges are r²SCAN+rVV10's, moved by HSE06's shift of the edge in the film's bulk, so for one bulk their changes are r²SCAN+rVV10's own. These ideal interfaces miss our marks against measured ones, which are rough, oxidised and full of defects. Our 52 barriers with HSE06's edges are a mean of 0.6 eV (28%) off, counting three that we couldn't calculate as wholly wrong, and their changes between electrodes 0.47 eV (94%), with 71% of signs right. In GaN the Fermi level always came out too near the valence band, by up to 1.2 eV. In our own tests, HSE06 in the whole stack differed from its edges alone by a mean of 0.15 eV, and by up to 0.7 (25%). An electrode twice as thick moved two stacks' barriers by up to 0.07 eV (3%), and Quantum ESPRESSO matched VASP's PBEsol barriers to a mean of 0.01 eV (under 1%). Faces of nearly the same energy can have very different barriers, and the search can miss a lower one. Between HfO₂, Hf₀.₅Zr₀.₅O₂ and ZrO₂ on one electrode, beyond the usual shift between those films, 30% of the barriers differed by over 0.25 eV (14% of their mean), and the worst by 2.5 eV, which can reverse the change on switching. So such a difference may come from the face that was found, and not from the film or electrode."], "members": [{"member": "Pt(111)", "note": "Its cell has 45 Å², with an electrode strained by up to 3%. The film is reconstructed at both faces, which can move a barrier by several tenths of an eV. It has doubts on a distorted electrode and the k-mesh.", "HSE06's edges on r²SCAN+rVV10's line-up": 2.83}, {"member": "Ru(0001)", "note": "Its cell has 45 Å², with an electrode strained by up to 3%. The film is reconstructed at the face that the polarisation points away from, which can move a barrier by several tenths of an eV.", "HSE06's edges on r²SCAN+rVV10's line-up": 2.37}]}, {"quantity": "the electron barrier at the top electrode, with the polarisation pointing away from it, in eV", "methods_and_checks": ["Each is a shorted, periodic stack at 0 K, relaxed in r²SCAN+rVV10 in VASP from one domain, with interfaces that the learned potential PET-MAD proposed. The other methods are single points on that structure. The electrodes are strained onto the film, by amounts and in cells that can differ between members. An alloy is one ordered arrangement. A stack with an electrode of pure Fe, Co or Ni has collinear spin, and any other has no spin, even if it's magnetic. A barrier is the distance from the Fermi level to the film's band edge, extrapolated to its outermost cations along the straight line of the electrostatic potential at its middle's atoms, whose slope is the field. In a polar (001) fluorite that line is fitted with a tail from each face, which falls to 31% a plane, so its field is the one that the middle would have without the faces' distortions. These ideal interfaces miss our marks against measured ones, which are rough, oxidised and full of defects. Our 52 barriers with HSE06's edges are a mean of 0.6 eV (28%) off, counting three that we couldn't calculate as wholly wrong, and their changes between electrodes 0.47 eV (94%), with 71% of signs right. In GaN the Fermi level always came out too near the valence band, by up to 1.2 eV. In our own tests, HSE06 in the whole stack differed from its edges alone by a mean of 0.15 eV, and by up to 0.7 (25%). An electrode twice as thick moved two stacks' barriers by up to 0.07 eV (3%), and Quantum ESPRESSO matched VASP's PBEsol barriers to a mean of 0.01 eV (under 1%). Faces of nearly the same energy can have very different barriers, and the search can miss a lower one. Between HfO₂, Hf₀.₅Zr₀.₅O₂ and ZrO₂ on one electrode, beyond the usual shift between those films, 30% of the barriers differed by over 0.25 eV (14% of their mean), and the worst by 2.5 eV, which can reverse the change on switching. So such a difference may come from the face that was found, and not from the film or electrode."], "members": [{"member": "Pt(111)", "note": "Its cell has 45 Å², with an electrode strained by up to 3%. The film is reconstructed at both faces, which can move a barrier by several tenths of an eV. It has doubts on a distorted electrode and the k-mesh.", "r²SCAN+rVV10": 2.41, "PBEsol": 2.1, "LDA": 2.05, "RPBE": 2.16, "TASK": 2.9}, {"member": "Ru(0001)", "note": "Its cell has 45 Å², with an electrode strained by up to 3%. The film is reconstructed at the face that the polarisation points away from, which can move a barrier by several tenths of an eV.", "r²SCAN+rVV10": 1.95, "PBEsol": 1.67, "LDA": 1.6, "RPBE": 1.74, "TASK": 2.32}], "agreement": {"margin": 0.05, "all methods": {"on_each_member's_sign": {"agree": 2, "disagree": 0}, "on_each_pair's_order": {"agree": 1, "disagree": 0}}, "PBEsol against r²SCAN+rVV10": {"on_each_member's_sign": {"agree": 2, "disagree": 0}, "on_each_pair's_order": {"agree": 1, "disagree": 0}, "mean_difference": -0.295, "mean_absolute_difference_as_percent_of_the_mean_size": 13.5, "mean_absolute_difference_in_changes_between_members_as_percent_of_their_mean_size": 6.5}, "LDA against r²SCAN+rVV10": {"on_each_member's_sign": {"agree": 2, "disagree": 0}, "on_each_pair's_order": {"agree": 1, "disagree": 0}, "mean_difference": -0.355, "mean_absolute_difference_as_percent_of_the_mean_size": 16.3, "mean_absolute_difference_in_changes_between_members_as_percent_of_their_mean_size": 2.2}, "RPBE against r²SCAN+rVV10": {"on_each_member's_sign": {"agree": 2, "disagree": 0}, "on_each_pair's_order": {"agree": 1, "disagree": 0}, "mean_absolute_difference_as_percent_of_the_mean_size": 10.6, "mean_absolute_difference_in_changes_between_members_as_percent_of_their_mean_size": 8.7}, "TASK against r²SCAN+rVV10": {"on_each_member's_sign": {"agree": 2, "disagree": 0}, "on_each_pair's_order": {"agree": 1, "disagree": 0}, "mean_difference": 0.43, "mean_absolute_difference_as_percent_of_the_mean_size": 19.7, "mean_absolute_difference_in_changes_between_members_as_percent_of_their_mean_size": 26.1}}}, {"quantity": "the upward polarisation in the film's middle, as a share of the bulk's at the same strain, after relaxing from the upward state", "methods_and_checks": ["Each is a shorted, periodic stack at 0 K, relaxed in r²SCAN+rVV10 in VASP from one domain, with interfaces that the learned potential PET-MAD proposed. The other methods are single points on that structure. The electrodes are strained onto the film, by amounts and in cells that can differ between members. An alloy is one ordered arrangement. A stack with an electrode of pure Fe, Co or Ni has collinear spin, and any other has no spin, even if it's magnetic. The barriers' changes on switching also miss our mark. Eight are a mean of 0.7 eV (130%) from measured ones, which is worse than guessing no change. SrRuO₃'s screening length on BaTiO₃ is 2.1 and 3.4 times two measured ones. An electrode twice as thick moved two stacks' changes by 0.05 eV (14 and 10%). Faces of nearly the same energy can have very different barriers, and the search can miss a lower one. Between HfO₂, Hf₀.₅Zr₀.₅O₂ and ZrO₂ on one electrode, beyond the usual shift between those films, 30% of the barriers differed by over 0.25 eV (14% of their mean), and the worst by 2.5 eV, which can reverse the change on switching. So such a difference may come from the face that was found, and not from the film or electrode."], "members": [{"member": "Pt(111)", "note": "Its cell has 45 Å², with an electrode strained by up to 3%. The film is reconstructed at both faces, which can move a barrier by several tenths of an eV. It has doubts on a distorted electrode and the k-mesh.", "r²SCAN+rVV10": 1.1}, {"member": "Ru(0001)", "note": "Its cell has 45 Å², with an electrode strained by up to 3%. The film is reconstructed at the face that the polarisation points away from, which can move a barrier by several tenths of an eV.", "r²SCAN+rVV10": 0.97}]}, {"quantity": "the downward polarisation in the film's middle, as a share of the bulk's at the same strain, after relaxing from the downward state", "methods_and_checks": ["Each is a shorted, periodic stack at 0 K, relaxed in r²SCAN+rVV10 in VASP from one domain, with interfaces that the learned potential PET-MAD proposed. The other methods are single points on that structure. The electrodes are strained onto the film, by amounts and in cells that can differ between members. An alloy is one ordered arrangement. A stack with an electrode of pure Fe, Co or Ni has collinear spin, and any other has no spin, even if it's magnetic. The barriers' changes on switching also miss our mark. Eight are a mean of 0.7 eV (130%) from measured ones, which is worse than guessing no change. SrRuO₃'s screening length on BaTiO₃ is 2.1 and 3.4 times two measured ones. An electrode twice as thick moved two stacks' changes by 0.05 eV (14 and 10%). Faces of nearly the same energy can have very different barriers, and the search can miss a lower one. Between HfO₂, Hf₀.₅Zr₀.₅O₂ and ZrO₂ on one electrode, beyond the usual shift between those films, 30% of the barriers differed by over 0.25 eV (14% of their mean), and the worst by 2.5 eV, which can reverse the change on switching. So such a difference may come from the face that was found, and not from the film or electrode."], "members": [{"member": "Pt(111)", "note": "Its cell has 45 Å², with an electrode strained by up to 3%. The film is reconstructed at both faces, which can move a barrier by several tenths of an eV. It has doubts on a distorted electrode and the k-mesh.", "r²SCAN+rVV10": 0.94}, {"member": "Ru(0001)", "note": "Its cell has 45 Å², with an electrode strained by up to 3%. The film is reconstructed at the face that the polarisation points away from, which can move a barrier by several tenths of an eV.", "r²SCAN+rVV10": 1.03}]}, {"quantity": "the top electrode's electron barrier with the polarisation pointing away from it, less that with it pointing towards it, in eV", "methods_and_checks": ["Each is a shorted, periodic stack at 0 K, relaxed in r²SCAN+rVV10 in VASP from one domain, with interfaces that the learned potential PET-MAD proposed. The other methods are single points on that structure. The electrodes are strained onto the film, by amounts and in cells that can differ between members. An alloy is one ordered arrangement. A stack with an electrode of pure Fe, Co or Ni has collinear spin, and any other has no spin, even if it's magnetic. A barrier is the distance from the Fermi level to the film's band edge, extrapolated to its outermost cations along the straight line of the electrostatic potential at its middle's atoms, whose slope is the field. In a polar (001) fluorite that line is fitted with a tail from each face, which falls to 31% a plane, so its field is the one that the middle would have without the faces' distortions. A cubic electrode on a perovskite starts from one registry in both polarities, and otherwise each polarity has its own lowest interfaces. A change in their bonding can outweigh the imperfect screening, and reverse the sign. The barriers' changes on switching also miss our mark. Eight are a mean of 0.7 eV (130%) from measured ones, which is worse than guessing no change. SrRuO₃'s screening length on BaTiO₃ is 2.1 and 3.4 times two measured ones. An electrode twice as thick moved two stacks' changes by 0.05 eV (14 and 10%). Faces of nearly the same energy can have very different barriers, and the search can miss a lower one. Between HfO₂, Hf₀.₅Zr₀.₅O₂ and ZrO₂ on one electrode, beyond the usual shift between those films, 30% of the barriers differed by over 0.25 eV (14% of their mean), and the worst by 2.5 eV, which can reverse the change on switching. So such a difference may come from the face that was found, and not from the film or electrode."], "members": [{"member": "Pt(111)", "note": "Its cell has 45 Å², with an electrode strained by up to 3%. The film is reconstructed at both faces, which can move a barrier by several tenths of an eV. It has doubts on a distorted electrode and the k-mesh."}, {"member": "Ru(0001)", "note": "Its cell has 45 Å², with an electrode strained by up to 3%. The film is reconstructed at the face that the polarisation points away from, which can move a barrier by several tenths of an eV.", "r²SCAN+rVV10": 0.13, "PBEsol": 0.11, "LDA": 0.12, "RPBE": 0.1, "TASK": 0.16}]}, {"quantity": "the top electrode's effective screening length, in Å", "methods_and_checks": ["Each is a shorted, periodic stack at 0 K, relaxed in r²SCAN+rVV10 in VASP from one domain, with interfaces that the learned potential PET-MAD proposed. The other methods are single points on that structure. The electrodes are strained onto the film, by amounts and in cells that can differ between members. An alloy is one ordered arrangement. A stack with an electrode of pure Fe, Co or Ni has collinear spin, and any other has no spin, even if it's magnetic. A barrier is the distance from the Fermi level to the film's band edge, extrapolated to its outermost cations along the straight line of the electrostatic potential at its middle's atoms, whose slope is the field. In a polar (001) fluorite that line is fitted with a tail from each face, which falls to 31% a plane, so its field is the one that the middle would have without the faces' distortions. The effective screening length is ε₀ times the barrier's change on switching, over the displacement field's. A cubic electrode on a perovskite starts from one registry in both polarities, and otherwise each polarity has its own lowest interfaces. A change in their bonding can outweigh the imperfect screening, and reverse the sign. The barriers' changes on switching also miss our mark. Eight are a mean of 0.7 eV (130%) from measured ones, which is worse than guessing no change. SrRuO₃'s screening length on BaTiO₃ is 2.1 and 3.4 times two measured ones. An electrode twice as thick moved two stacks' changes by 0.05 eV (14 and 10%). Faces of nearly the same energy can have very different barriers, and the search can miss a lower one. Between HfO₂, Hf₀.₅Zr₀.₅O₂ and ZrO₂ on one electrode, beyond the usual shift between those films, 30% of the barriers differed by over 0.25 eV (14% of their mean), and the worst by 2.5 eV, which can reverse the change on switching. So such a difference may come from the face that was found, and not from the film or electrode."], "members": [{"member": "Pt(111)", "note": "Its cell has 45 Å², with an electrode strained by up to 3%. The film is reconstructed at both faces, which can move a barrier by several tenths of an eV. It has doubts on a distorted electrode and the k-mesh."}, {"member": "Ru(0001)", "note": "Its cell has 45 Å², with an electrode strained by up to 3%. The film is reconstructed at the face that the polarisation points away from, which can move a barrier by several tenths of an eV.", "r²SCAN+rVV10": 0.019}]}, {"quantity": "the built-in voltage, as the top's electron barrier less the bottom's at no displacement field, in V", "methods_and_checks": ["Each is a shorted, periodic stack at 0 K, relaxed in r²SCAN+rVV10 in VASP from one domain, with interfaces that the learned potential PET-MAD proposed. The other methods are single points on that structure. The electrodes are strained onto the film, by amounts and in cells that can differ between members. An alloy is one ordered arrangement. A stack with an electrode of pure Fe, Co or Ni has collinear spin, and any other has no spin, even if it's magnetic. A barrier is the distance from the Fermi level to the film's band edge, extrapolated to its outermost cations along the straight line of the electrostatic potential at its middle's atoms, whose slope is the field. In a polar (001) fluorite that line is fitted with a tail from each face, which falls to 31% a plane, so its field is the one that the middle would have without the faces' distortions. The four built-in voltages that we checked against measurements were a mean of 1.3 V (about 190%) off, and two had the wrong sign. Faces of nearly the same energy can have very different barriers, and the search can miss a lower one. Between HfO₂, Hf₀.₅Zr₀.₅O₂ and ZrO₂ on one electrode, beyond the usual shift between those films, 30% of the barriers differed by over 0.25 eV (14% of their mean), and the worst by 2.5 eV, which can reverse the change on switching. So such a difference may come from the face that was found, and not from the film or electrode."], "members": [{"member": "Pt(111)", "note": "Its cell has 45 Å², with an electrode strained by up to 3%. The film is reconstructed at both faces, which can move a barrier by several tenths of an eV. It has doubts on a distorted electrode and the k-mesh."}, {"member": "Ru(0001)", "note": "Its cell has 45 Å², with an electrode strained by up to 3%. The film is reconstructed at the face that the polarisation points away from, which can move a barrier by several tenths of an eV.", "r²SCAN+rVV10": -0.01, "PBEsol": 0.0, "LDA": -0.02, "RPBE": 0.01, "TASK": -0.02}]}, {"quantity": "the energy polarised upwards less downwards, in J/m²", "methods_and_checks": ["Each is a shorted, periodic stack at 0 K, relaxed in r²SCAN+rVV10 in VASP from one domain, with interfaces that the learned potential PET-MAD proposed. The other methods are single points on that structure. The electrodes are strained onto the film, by amounts and in cells that can differ between members. An alloy is one ordered arrangement. A stack with an electrode of pure Fe, Co or Ni has collinear spin, and any other has no spin, even if it's magnetic. These energies have no measured values to be checked against. Faces of nearly the same energy can have very different barriers, and the search can miss a lower one. Between HfO₂, Hf₀.₅Zr₀.₅O₂ and ZrO₂ on one electrode, beyond the usual shift between those films, 30% of the barriers differed by over 0.25 eV (14% of their mean), and the worst by 2.5 eV, which can reverse the change on switching. So such a difference may come from the face that was found, and not from the film or electrode."]}]}